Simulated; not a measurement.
{"formula": "TbPO4", "space_group": "P2_1/c", "property": "effective masses", "method": {"name": "r²SCAN without spin–orbit coupling or phonons, as the bare bands' conductivity masses, averaged over each edge's carriers at 300 K", "program": "Our DFT code and BoltzTraP2 26.3.1"}, "notes": ["A carrier's mass is the harmonic mean over directions.", "The distance to the next band is the least at one k-point, among the states within 0.1 eV of the edge.", "Real 4f levels, which are left out, can lie within the gap, and then take the place of a band edge.", "Coordinates of k are in the reciprocal axes of the conventional cell.", "The remaining notes are on the crystal's structure and ground state.", "A real form can lie above another if it is made at high pressure or temperature. DFT can also misrank two forms, as r²SCAN puts rutile above anatase, and hcp Co above bcc.", "Tb is calculated as trivalent, with its 4f electrons held in the core, so their moment and levels are left out. Its PAW file is pslibrary's, regenerated with an added f projector that was set by agreement with VASP.", "Tb's filled 4f level can really lie above the anions' bands, and narrow the gap greatly.", "The gap in r²SCAN is usually too narrow, unless a real 4f level lies inside it."], "caution": "Some of these results are doubtful; see the notes after them.", "structure": {"cell": {"a": 6.286, "b": 6.796, "c": 7.929, "beta": 126.08}, "sites": [["Tb", "4e", 0.1871, 0.1533, 0.282], ["P", "4e", 0.3111, 0.6607, 0.1982], ["O", "4e", 0.1196, 0.6626, 0.6154], ["O", "4e", 0.1826, 0.5016, 0.2487], ["O", "4e", 0.344, 0.6001, 0.0279], ["O", "4e", 0.4056, 0.2092, 0.1188]], "relaxed_in": "r²SCAN", "starting_structure": "a calculated one from the Materials Project"}, "values": {"electron_mass_mₑ": 1.4, "electron_masses_by_direction_mₑ": {"at 9° from the normal to the bc plane": 0.71, "at 9° from c": 2.7, "along b": 3.3}, "electron_density_of_states_mass_mₑ": 1.7, "effective_density_of_conduction_states_at_300_K_per_cm3": 5.4e+19, "conduction_bottom_at": "Γ", "distance_to_the_next_conduction_band_eV": 0.01, "hole_mass_mₑ": 4.7, "hole_masses_by_direction_mₑ": {"along b": 2.4, "at 8° from c": 7.5, "at 8° from the normal to the bc plane": 13}, "hole_density_of_states_mass_mₑ": 6.4, "effective_density_of_valence_states_at_300_K_per_cm3": 4e+20, "valence_top_at": "zone-boundary point k = (0.5, 0, 0)", "distance_to_the_next_valence_band_eV": 0.03}, "ground_state": {"method": "r²SCAN", "program": "our DFT code", "energy_above_hull_meV_per_atom": 29, "magnetic_order_without_4f_moments": "none"}, "notes_on_the_results": {"notes": ["The remaining notes are on the crystal's structure and ground state.", "The crystal lies 29 meV per atom above another structure of this formula, a measured one (COD 9001655) in space group I4_1/amd."], "on_the_method": {"known_error": "We have no test on bands as narrow as its holes', whose masses depend strongly on the functional, and whose real carriers often hop as small polarons."}}, "run_times": {"this_property": ["Our DFT code, r²SCAN single point with band energies, 5 runs (24 atoms, 36 k-points): from 7 s (bands at 63 k-points) to 23 s (bands at 320 k-points) on 16 vCPUs (AMD EPYC), summing to 95 s.", "BoltzTraP2, band interpolation and Boltzmann transport (24 atoms, 8 bands, 576 irreducible k-points): 6 s on 4 vCPUs (Intel Xeon).", "Together these used 26 vCPU-minutes."]}}